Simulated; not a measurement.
{"formula": "Yb(H2PO2)3", "space_group": "C2/m", "property": "electronic permittivity and Born charges", "method": {"name": "HSE06 perturbation theory, with the ions held, on the structure from r²SCAN+rVV10, in its magnetic order", "program": "dft", "known_error": "In our tests of HSE06 on 15 magnetic insulators, beside four in which it gave no value or didn't finish, the electronic permittivity was typically 6% from the measured one, and no crystal's mean error was much over 10%, except in two compounds of Eu, whose values were 20 and 51% too high, but no tested crystal was molecular or hydrogen-bonded or was made of layers or chains."}, "notes": ["The indices and the reflectance, at normal incidence, hold well below the gap and above the vibrations, and the polarisability is by Clausius and Mossotti's relation. A single permittivity is a mean over directions, and the single index and the reflectance follow from the mean electronic permittivity. The principal indices are listed lowest first, and the birefringence is their spread.", "Tensors have x along a and y in the plane of a and b, and a Born tensor is that of the atom at its site's listed position, with a row for each direction of the field. An element's sites are numbered in the structure's order.", "The structure's stability wasn't tested in HSE06.", "The values leave out spin–orbit coupling.", "The remaining notes are on the crystal's structure and ground state.", "r²SCAN binds trivalent Yb too weakly, by about 0.6 eV for each Yb atom beyond its usual error, and divalent YbCl₂ by 0.4, in our tests against measurement. It also puts Yb's filled 4f levels too high, which narrows the gap of a compound of divalent Yb or closes it.", "Beside the open 4f shell of trivalent Ce, Eu or Yb, the gap in r²SCAN+rVV10 usually opens at the 4f levels, and was 4 to 8 times too narrow in our tests on five oxides.", "With spin–orbit coupling a gap in r²SCAN+rVV10 is usually too narrow, so it needn't be nearer the real one than the gap without.", "r²SCAN+rVV10 can choose the wrong magnetic order, or give one to a crystal that really has none."], "caution": "Some of these results are doubtful; see the notes after them.", "structure": {"cell": {"a": 13.628, "b": 5.692, "c": 11.807, "beta": 121.99}, "sites": [["Yb", "2a", 0, 0, 0], ["Yb", "2c", 0, 0, 0.5], ["H", "4i", 0.2021, 0, 0.3856], ["H", "4i", 0.2839, 0, 0.2639], ["H", "4i", 0.3297, 0, 0.648], ["H", "4i", 0.4771, 0, 0.2222], ["H", "8j", 0.237, 0.1954, 0.8724], ["P", "4i", 0.1672, 0, 0.8545], ["P", "4i", 0.3098, 0, 0.3963], ["P", "4i", 0.4212, 0, 0.7821], ["O", "4i", 0.0622, 0, 0.7139], ["O", "4i", 0.1434, 0, 0.9662], ["O", "8j", 0.0847, 0.2745, 0.154], ["O", "8j", 0.1281, 0.2735, 0.5369]], "relaxed_in": "r²SCAN+rVV10", "starting_structure": "a measured one from the Crystallography Open Database"}, "values": {"electronic_permittivity": 2.54, "refractive_index": 1.59, "principal_refractive_indices": [1.563, 1.6, 1.614], "birefringence": 0.051, "reflectance_below_the_gap": 0.052, "electronic_polarisability_Å3_per_formula_unit": 15.7, "electronic_permittivity_tensor": [[2.45, 0, -0.02], [0, 2.61, 0], [-0.02, 0, 2.55]], "born_charges_e": [{"site": "Yb1", "mean": 4.06, "tensor": [[3.88, 0, -0.19], [0, 4.34, 0], [-0.49, 0, 3.97]]}, {"site": "Yb2", "mean": 4.04, "tensor": [[3.59, 0, 0.11], [0, 4.35, 0], [0.35, 0, 4.17]]}, {"site": "H1", "mean": -0.18, "tensor": [[-0.19, 0, 0.01], [0, -0.2, 0], [-0.01, 0, -0.16]]}, {"site": "H2", "mean": -0.23, "tensor": [[-0.21, 0, 0.04], [0, -0.2, 0], [0.08, 0, -0.28]]}, {"site": "H3", "mean": -0.18, "tensor": [[-0.13, 0, 0], [0, -0.19, 0], [0, 0, -0.23]]}, {"site": "H4", "mean": -0.25, "tensor": [[-0.35, 0, -0.02], [0, -0.2, 0], [0.01, 0, -0.19]]}, {"site": "H5", "mean": -0.16, "tensor": [[-0.14, 0.01, 0.04], [0.03, -0.16, 0.04], [0.02, 0.04, -0.16]]}, {"site": "P1", "mean": 2.4, "tensor": [[2.35, 0, -0.36], [0, 1.57, 0], [-0.23, 0, 3.27]]}, {"site": "P2", "mean": 2.49, "tensor": [[1.8, 0, 0.3], [0, 3.44, 0], [0.28, 0, 2.22]]}, {"site": "P3", "mean": 2.47, "tensor": [[1.87, 0, -0.33], [0, 3.43, 0], [-0.38, 0, 2.1]]}, {"site": "O1", "mean": -1.67, "tensor": [[-1.1, 0, -0.13], [0, -0.97, 0], [-0.19, 0, -2.94]]}, {"site": "O2", "mean": -1.75, "tensor": [[-2.42, 0, 0.68], [0, -1.06, 0], [0.93, 0, -1.77]]}, {"site": "O3", "mean": -1.71, "tensor": [[-1.11, 0.27, 0.09], [0.26, -2.4, -0.93], [0.1, -0.79, -1.62]]}, {"site": "O4", "mean": -1.7, "tensor": [[-1.43, -0.62, -0.21], [-0.81, -2.42, -0.58], [-0.32, -0.5, -1.27]]}]}, "ground_state": {"method": "r²SCAN+rVV10", "program": "dft", "energy_above_hull_meV_per_atom": 62, "magnetic_order": "ferromagnetic", "kind_of_order_is_decided_in_this_method": false}, "notes_on_the_results": {"notes": ["Light that passes straight through the layers has indices of 1.596 and 1.614, which differ by 0.019.", "Where the gap without exact exchange is narrow or closed, as it is here, HSE06's electronic permittivity can be far off.", "The remaining notes are on the crystal's structure and ground state.", "Its volume ends 5% smaller than in the measured structure from which it began. The calculation leaves out thermal and zero-point expansion.", "The magnetic order is undecided, since the lowest states are too close to rank with confidence."]}, "run_times": {"this_property": ["HSE06 single point (32 atoms, 24 k-points, spin-polarised): 19 min on 16 vCPUs (Intel Xeon).", "HSE06 DFPT permittivity and Born charges with their ground state (32 atoms, 24 k-points, spin-polarised): 35 min on 32 vCPUs (Intel Xeon).", "Together these used 24 vCPU-hours."]}}